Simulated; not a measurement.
{"formula": "Sr3Cu2O6", "space_group": "I4/mmm", "property": "magnetic ground state among collinear orders", "method": {"name": "r²SCAN", "program": "dft", "known_error": "On oxides and halides that come out as metals without a U in our tests, it told rightly whether a magnet has a net moment or is an antiferromagnet in 25 of 44, and gave moments to 32 of 38 that have no magnetic order. Its competing phases and elements may have used one too. Put on one zero, their energies agreed within 0.13 meV per atom in nine of ten, but about one magnetic run in fifty ended in another state."}, "notes": ["The moments are spins alone, and a site's is that within a sphere whose radius is about 0.4 of its atom's shortest bond.", "A label such as O1 counts that element's sites, in the structure's order.", "Without a U, r²SCAN can turn an insulating oxide or halide with moments into a metal.", "r²SCAN can give a metal moments that are too large, or that the real one lacks, and can choose the wrong order."], "caution": "Some of these results are doubtful; see the notes after them.", "structure": {"cell": {"a": 3.844, "c": 19.873}, "sites": [["Sr", "2a", 0, 0, 0], ["Sr", "4e", 0, 0, 0.1791], ["Cu", "4e", 0, 0, 0.401], ["O", "4e", 0, 0, 0.3035], ["O", "8g", 0, 0.5, 0.0861]], "relaxed_in": "r²SCAN", "starting_structure": "a calculated one from the Alexandria database"}, "values": {"magnetic_order": "antiferromagnetic", "kind_of_order_is_decided_in_this_method": true, "net_moment_μB_per_formula_unit": 0.0, "site_moments_μB": {"Cu": [0.68, -0.68], "O1": [0.32, -0.32]}, "list_of_orders": [{"order": "spins opposed in all of the Cu–Cu pairs at 3.83 Å, none at 3.98 Å and half at 6.59 Å", "energy_meV_per_magnetic_atom": -45}, {"order": "the ground state's order (spins opposed in all of the Cu–Cu pairs at 3.83 Å, all at 3.98 Å and half at 6.59 Å)", "energy_meV_per_magnetic_atom": -44}, {"order": "spins opposed in half of the Cu–Cu pairs at 3.83 Å, all at 3.98 Å and half at 6.59 Å (0.4 μB on Cu)", "energy_meV_per_magnetic_atom": -17.2}, {"order": "spins opposed in none of the Cu–Cu pairs at 3.83 Å, none at 3.98 Å and all at 6.59 Å (0.5 μB on Cu)", "energy_meV_per_magnetic_atom": -10.3}, {"order": "parallel spins (0.5 μB on Cu)", "energy_meV_per_magnetic_atom": 0}]}, "ground_state": {"method": "r²SCAN", "program": "dft", "energy_above_hull_meV_per_atom": 62}, "notes_on_the_results": {"notes": ["By their coarse meshes of k-points, the list's energies can be several meV off.", "Spins are opposed in all of the Cu–Cu pairs at 3.84 Å and in all at 3.94 Å. The pairs that O bridges at over 140° are Cu–O–Cu at 3.84 Å (165°), all opposed.", "This is the lowest state found from nine collinear starts. The list's distances and energies, per Cu, are from rougher runs with fewer k-points, on the structure relaxed from parallel spins. With the two compared states relaxed and with the full k-points, this state lies 39 meV per Cu below parallel spins. The order that is lowest in the list has no final run to set against this one, so the pattern of the opposed spins is in doubt. The list leaves out further states, from −9.9 up."]}}